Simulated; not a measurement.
{"formula": "CsGaSiO4", "space_group": "P6_3", "property": "elastic stiffness", "method": {"name": "r²SCAN, from the stresses under strains of about 1% with the atoms relaxed, at 0 K", "program": "dft", "known_error": "In our tests of r²SCAN on semiconductors and insulators without moments, the bulk modulus was typically 6% from the measured one (167 crystals), and the shear modulus 4%, mostly too high (57)."}, "notes": ["The constants are the independent ones, in Voigt's notation, with x along a and y in the plane of a and b.", "The first three moduli are a polycrystal's, as Hill's means of Reuss's and Voigt's bounds, and they give the sound speeds and the Debye temperature. The hydrostatic bulk modulus is a single crystal's, in the limit of zero pressure. The minimum conductivity is Cahill's estimate of what vibrations alone would carry in the same solid fully disordered, at high temperature, and isn't the crystal's.", "An elastically stable crystal can still have unstable vibrations.", "The remaining notes are on the crystal's structure and ground state.", "The gap in r²SCAN is typically 20 to 30% too narrow, by our tests."], "caution": "The crystal's structure or ground state is in some doubt; see the notes after the results.", "values": {"bulk_modulus_GPa": 71.3, "shear_modulus_GPa": 38.0, "young_modulus_GPa": 96.7, "poisson_ratio": 0.27, "elastically_stable": true, "elastic_constants_GPa": {"C11": 103, "C12": 46.8, "C13": 45.5, "C33": 178, "C44": 43.6}, "density_g_per_cm3": 4.23, "hydrostatic_bulk_modulus_GPa": 69.4, "bulk_modulus_bounds_GPa": [69.4, 73.2], "shear_modulus_bounds_GPa": [36.5, 39.4], "universal_anisotropy_index": 0.45, "bulk_over_shear_modulus": 1.88, "young_moduli_along_x_y_z_GPa": [77.5, 77.5, 150], "linear_compressibilities_along_x_y_z_per_TPa": [5.9, 5.9, 2.61], "longitudinal_sound_speed_km_per_s": 5.37, "transverse_sound_speed_km_per_s": 3.0, "mean_sound_speed_km_per_s": 3.33, "debye_temperature_K": 390, "minimum_lattice_thermal_conductivity_W_per_m_K": 0.97}, "structure": {"cell": {"a": 5.446, "c": 9.009}, "sites": [["Cs", "2a", 0, 0, 0], ["Ga", "2b", "1/3", "2/3", 0.1908], ["Si", "2b", "1/3", "2/3", 0.8078], ["O", "2b", "1/3", "2/3", 0.9878], ["O", "6c", 0.0224, 0.5977, 0.7497]], "relaxed_in": "r²SCAN", "starting_structure": "a calculated one, made by putting other elements into a structure from the Materials Project or the Crystallography Open Database and relaxing it with the learned potential PET-OMat"}, "ground_state": {"method": "r²SCAN", "program": "dft", "energy_above_hull_meV_per_atom": 27, "magnetic_order": "none"}, "notes_on_the_results": {"notes": ["The remaining notes are on the crystal's structure and ground state.", "The crystal lies 27 meV per atom above another structure of this formula, one built by analogy with a form of CsAlSiO₄, in space group Pna2_1."]}, "run_times": {"this_property": ["r²SCAN relaxation in a fixed cell for the elastic constants, 5 runs (14 atoms, 108 k-points): from 9 s (3 steps) to 43 s (5 steps) on 16 vCPUs, summing to 99 s."]}}